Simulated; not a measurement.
{"formula": "Cd3BeS4", "space_group": "I-42m", "property": "point defect", "of": {"defect": "In on Cd's site", "site": ["Cd", "4d", 0, 0.5, 0.25]}, "method": {"name": "r²SCAN supercell at one k-point, searched from several starting structures in PBEsol, corrected for its size, and set against HSE06's band edges", "program": "VASP 6.6.1, with our DFT code for the band edges and the permittivity, and pydefect 0.10.1 for the correction"}, "notes": ["Charges from +1 to −1 were calculated, in a supercell of 48 atoms whose images lie 10.5 Å apart. There, at one mean-value k-point, away from Γ, VASP relaxed twelve defect structures with PBEsol, and then, with r²SCAN, the best at each charge that the defect held. A relaxation stops, often at its first step in the second functional, once it is predicted to gain under 4 meV more in the first or 8 meV in the second, and that gain is counted. One that runs out of steps may have up to 50 meV left. The size correction (after Kumagai and Oba) uses a static permittivity of 8.9 to 9.2 by axis. Of two sites it is on the one that is lowest at a charge of +1, by 0.11 eV in PBEsol. Its other charges were started only there, and on another site its levels may differ.", "The remaining notes are on the crystal's structure and ground state.", "The gap in r²SCAN is typically 20 to 30% too narrow, by our tests."], "caution": "Some of these results are doubtful; see the notes after them.", "structure": {"cell": {"a": 5.634, "c": 11.119}, "sites": [["Cd", "2a", 0, 0, 0], ["Cd", "4d", 0, 0.5, 0.25], ["Be", "2b", 0, 0, 0.5], ["S", "8i", 0.2186, 0.2186, 0.3887]], "relaxed_in": "r²SCAN", "starting_structure": "a calculated one from the Alexandria database"}, "values": {"host_band_gap_eV": 2.71, "stable_charges": [1, 0], "further_charges_may_be_stable": true, "transition_levels": [{"charges": "+1/0", "above_valence_band_eV": null, "below_conduction_band_eV": null}], "formation_energy_with_fermi_level_at_valence_band_top_eV": {"+1": -1.76, "0": null, "-1": 4.0}, "formation_energy_with_fermi_level_in_mid_gap_eV": -0.41, "growth_for_these_energies": {"favours_the_defect": "most", "chemical_potentials_from_elements_at_0_K_eV": {"In": 0.0, "Cd": -0.21}, "in_equilibrium_with": ["the phases into which the crystal would decompose, in its place", "solid CdS from the Materials Project", "solid InS from the Materials Project"]}, "unpaired_electrons": {"+1": 0, "0": 1}}, "ground_state": {"method": "r²SCAN", "program": "our DFT code", "energy_above_hull_meV_per_atom": 32, "magnetic_order": "none"}, "notes_on_the_results": {"notes": ["Aligned by the mean electrostatic potential, HSE06's valence-band top lies 0.39 eV below r²SCAN's, and its conduction-band bottom 0.16 eV above r²SCAN's, whose gap is 2.15 eV with the supercell's settings. Unless it is said below, a deep level stays put while those edges move, so its depth changes by that edge's shift.", "It isn't known whether the defect can turn negative.", "At a charge of +1, it has 4 S at 2.49 Å, where Cd had 4 S at 2.53 Å. At a charge of 0 the defect has the localised electron. 37% of its orbital is on one In, with 48% in all on four S nearby. The In's 4 bonds to S, of 2.49 Å, lengthen by 0.15 Å.", "At a charge of −1 it or the atoms near it can rearrange, but the best such structure that was found misses being stable by 0.46 eV where it comes nearest: it has 4 S at 2.63 to 3.09 Å and 2 Cd at 3.01 Å, where Cd had 4 S at 2.53 Å, and lies 0.9 Å off the site.", "These energies put the crystal 32 meV per atom above its competing phases of other formulas, so it is taken as level with them, which narrows the chemical potentials' range or fixes them.", "These further numbers aren't settled. The distortion that traps the electron costs 0.66 eV, so that its light would peak at 1.94 eV.", "At a charge of 0 the electron is loosely trapped. In our tests such ones came out up to 1.1 eV deeper than in HSE06, so that charge's energy and levels aren't settled.", "These numbers aren't settled, and are only for information. With the Fermi level at the valence-band top, the formation energy came out at 0.84 eV at a charge of 0. A localised carrier's energy is from an orbital of the distorted cell without it, and moves with its band edge from r²SCAN to HSE06. Counted from the valence-band top, the runs put the level (+1/0) at 2.60 eV.", "With the Fermi level less than 1.76 eV above the valence-band top its energy is below zero, so it would form until it had pushed the Fermi level back.", "Only the nearest neighbours are listed, so longer bonds may be left out. HSE06 often makes so wide a gap too narrow, by a few tenths of an eV or, in the widest, by over 2 eV, so levels may lie further from one edge or both than is given, and one just inside the true gap may be missed. The edges' error also passes into the formation energies of charged states, and of those with a shallow or localised carrier."], "on_the_method": {"known_error": "Twenty donors' levels were 0.15 eV from measured ones on average, but the seven deeper than 0.1 eV were 0.4 off and the worst 1.4; formation energies were 0.5 eV off for Schottky and Frenkel pairs, nearly all in halides, and a like calculation of neutral oxygen vacancies was 0.8 eV off."}}, "run_times": {"this_property": ["Our DFT code, r²SCAN single point (8 atoms, 75 k-points): 5 s on 4 vCPUs (AMD EPYC 9R45).", "Our DFT code, HSE06 single point with band energies (8 atoms, 75 k-points, bands at 2 k-points): 43 s on 16 vCPUs (Intel Xeon).", "Our DFT code, r²SCAN single point with band energies (8 atoms, 5×5×5 k-mesh, bands at 4 k-points): 8 s on 4 vCPUs (Intel Xeon Platinum 8175M).", "Our DFT code, r²SCAN DFPT Γ-point phonons, permittivity and Born charges with their ground state (8 atoms, 5×5×5 k-mesh, further k-points of its own for the field's response): 28 s on 16 vCPUs (AMD EPYC).", "pydefect, finite-size charge corrections, 17 runs: 2 to 3 s each on 4 vCPUs (AMD EPYC), summing to 47 s.", "Its runs, timed or not, include those on the perfect crystal, and any on an element, but not those behind its hull of competing phases."]}}